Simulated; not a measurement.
{"formula": "Ca3Al2As4", "space_group": "C2/c", "property": "point defect", "of": {"defect": "As vacancy", "site": ["As", "8f", 0.1544, 0.088, 0.9381]}, "method": {"name": "HSE06 supercell at one k-point, with the atoms held where r²SCAN left them after a search in PBEsol, and corrected for its size", "program": "VASP 6.6.1, with our DFT code for the band gap and the permittivities, and pydefect 0.10.1 for the correction", "known_error": "Seven anion vacancies' levels were 0.5 eV from measured ones on average."}, "notes": ["Only the nearest neighbours are listed, so longer bonds may be left out.", "The remaining notes are on the crystal's structure and ground state.", "The gap in r²SCAN is typically 20 to 30% too narrow, by our tests."], "caution": "Some of these results are doubtful; see the notes after them.", "values": {"host_band_gap_eV": 1.73, "stable_charges": [1, 0, -1, -3], "further_charges_may_be_stable": true, "transition_levels": [{"charges": "+1/0", "above_valence_band_eV": 1.08, "below_conduction_band_eV": 0.65}, {"charges": "0/-1", "above_valence_band_eV": 1.26, "below_conduction_band_eV": 0.47}, {"charges": "-1/-3", "above_valence_band_eV": 1.68, "below_conduction_band_eV": 0.05}]}, "structure": {"cell": {"a": 12.982, "b": 10.108, "c": 6.636, "beta": 90.79}, "sites": [["Ca", "4e", 0, 0.0988, 0.25], ["Ca", "8f", 0.1214, 0.372, 0.9758], ["Al", "8f", 0.2038, 0.1241, 0.5891], ["As", "8f", 0.1115, 0.3294, 0.4763], ["As", "8f", 0.1544, 0.088, 0.9381]], "relaxed_in": "r²SCAN", "starting_structure": "a calculated one from the Materials Project"}, "ground_state": {"method": "r²SCAN", "program": "our DFT code", "energy_above_hull_meV_per_atom": 0, "magnetic_order": "none"}, "notes_on_the_results": {"notes": ["Charges from +3 to −3 were calculated, in a supercell of 54 atoms whose images lie 10.1 Å apart. There, at one mean-value k-point, away from Γ, VASP relaxed 18 defect structures with PBEsol, and then, with r²SCAN, the best at each charge that the defect held. A relaxation stops, often at its first step in the second functional, once it is predicted to gain under 4 meV more in the first or 8 meV in the second, and that gain is counted. One that runs out of steps may have up to 50 meV left. The size correction (after Kumagai and Oba) uses a static permittivity of 14 to 24 by axis. Of two sites it is on the one that is lowest at a charge of +3, by 0.29 eV in PBEsol. Its other charges were started only there, and on another site its levels may differ.", "VASP then ran HSE06 on seven of the defect's structures and on the perfect cell, with the atoms held. Those are the states that were stable in r²SCAN or might become so, and the hybrid hasn't tested any other charge. The valence-band top is the perfect cell's highest level, moved by r²SCAN's step from its k-point to the true top, and the gap of 1.7 eV is HSE06's by our DFT code.", "As the Fermi level rises through the gap, the defect's charge goes from +1 to 0, then −1, then −3. (+1/0) lies 1.08 eV above the valence-band top and 0.65 eV below the conduction-band bottom. (0/−1) lies 1.26 eV above the valence-band top and 0.47 eV below the conduction-band bottom. (−1/−3) lies 1.68 eV above the valence-band top and 0.05 eV below the conduction-band bottom. It takes more than one electron at once, but there the charge −2 lies 0.01 eV higher, so near that a negative U isn't shown.", "Counting from the valence-band top, the study from r²SCAN's energies, in the same gap, has (+1/0) at 1.00 eV; (0/−1) at 1.27 eV; (−1/−2) at 1.59 eV; (−2/−3) at 1.66 eV.", "At a charge of +1, its 2 nearest Al (at first 2.44 Å away) move about 0.35 Å inwards, and its 2 nearest Ca (at first 2.91 Å away) move about 0.1 Å outwards. At a charge of 0, with one unpaired electron and 41% of the atoms' spin on two Al, its 2 nearest Al (at first 2.44 Å away) move about 0.3 Å inwards, and its 2 nearest Ca (at first 2.91 Å away) move about 0.05 Å inwards. At a charge of −1, its 2 nearest Al (at first 2.44 Å away) move about 0.25 Å inwards, and its 2 nearest Ca (at first 2.91 Å away) move about 0.1 Å inwards. At a charge of −3, one Al atom nearby moves 1.6 Å towards the site, and then has 1 Al at 2.58 Å, 1 As at 2.66 Å and 4 Ca at 3.01 to 3.33 Å.", "That near the conduction-band bottom, and at so high a charge, (−1/−3) may not lie in the gap at all, given the error of the correction for the cell's size.", "The study in r²SCAN has these doubts, which the hybrid hasn't tested. With the Fermi level at the conduction-band bottom, Al on As's site and a distant vacancy of Al together cost 1.1 eV less, so there this vacancy may turn into such a pair.", "The charge 0 is stable by only 0.09 eV, which is within this method's error, so it may not be stable at all.", "Another form of this crystal is 4 meV per atom lower, so this one may be unstable to a distortion that this supercell can't hold."]}, "run_times": {"this_property": ["Our DFT code, r²SCAN single point (18 atoms, 24 k-points): 9 s on 4 vCPUs (AMD EPYC).", "Our DFT code, HSE06 single point with band energies (18 atoms, 36 k-points, bands at 1 k-point): 2.3 min on 32 vCPUs (AMD EPYC).", "Our DFT code, r²SCAN single point with band energies (18 atoms, 50 k-points, bands at 4 k-points): 15 s on 4 vCPUs (AMD EPYC).", "Our DFT code, r²SCAN DFPT Γ-point phonons, permittivity and Born charges with their ground state (18 atoms, 54 k-points, further k-points of its own for the field's response): 3.0 min on 16 vCPUs (AMD EPYC).", "pydefect, finite-size charge corrections, 27 runs: 2 s each on 4 vCPUs, summing to 54 s.", "Its runs, timed or not, include those on the perfect crystal, and the semilocal search for the defect's structures."]}}